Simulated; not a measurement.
{"property": "capture of carriers at a defect's level", "host": "β-Ga₂O₃", "formula": "Ga2O3", "space_group": "C2/m", "defect": "Zr on a site of Ga next to a vacancy of O", "symbol": "Zr_Ga–v_O", "level": "(+1/0)", "lies_on": "site 2 of Ga's 2 kinds (6 O at a mean 2.00 Å in the crystal) and site 3 of O's 3 kinds (3 Ga at a mean 1.87 Å in the crystal)", "series": ["Capture at the levels of Zr_Ga–v_O in β-Ga₂O₃", "Capture at the (+1/0) level of Zr_Ga in β-Ga₂O₃, alone and with a neighbouring defect", "Capture at the (+1/0) level of v_O in β-Ga₂O₃, alone and with a neighbouring defect"], "method": "Every value is calculated by DFT, and not measured, in our plane-wave PAW DFT code. Each is under its method's name: the screened hybrid HSE06; DD-r²SCAN, which is r²SCAN with a share of 1/ε∞ = 0.265 of unscreened exact exchange; the middle-range hybrid HISS; or plain r²SCAN, whose gap is too narrow. The cell has 170 sites, on r²SCAN's lattice, with one mean-value k-point and smooth cutoffs centred on 510 eV (HSE06 and HISS) and 540 eV (DD-r²SCAN and r²SCAN). Each charge's start came from a search of many sites, shapes and spins in r²SCAN and HSE06, on an earlier build. HSE06 relaxed those starts. To find two states that a downhill path joins, one charge's structure is then given the other charge and relaxed. Each method relaxed both states at those spins, and followed each along the line through the minima, with closed shells kept unpolarised. Lower electronic states were searched for at both minima's structures, and not at the other points. The points take a looser SCF tolerance than the default, which moved a test's energy by under 0.2 meV. Where the carrier leaves its orbital on the defect, the difference of the two curves is extended as a straight line. Levels have Kumagai and Oba's correction (Phys. Rev. B 89, 195205), and count from that method's own band edges. The ions beyond the cell are added, as a second vibration that a point charge displaces, to the relaxation energies, Huang–Rhys factors, light, barriers and cross-sections. Cross-sections follow Alkauskas, Yan and Van de Walle (Phys. Rev. B 90, 075202), on each method's anharmonic curves. All take HSE06's electron–phonon coupling with the bands within 26 meV of the edge, uncorrected for the cell's charge, and a point charge's Sommerfeld factor at HSE06's harmonic mean mass. That analysis is by our own code. There is no spin–orbit coupling, dispersion term, vibrational entropy or narrowing of the gap by vibrations.", "lab_check": {"result": "This kind missed most of the marks that were set before it was compared with measurements. Only its levels passed. The figures are HSE06's, mostly for Si, Ge and GaN, and no gate oxide or silicon nitride was checked.", "levels": "Passed in HSE06 and DD-r²SCAN, and missed in the other two. 55 of 57 were found, and missed by 0.13 eV on average (10% of the gap), and by up to 0.67. DD-r²SCAN's missed by 0.13, HISS's by 0.18 and r²SCAN's by 0.28. Differences within a host missed by 0.14 eV, which is 90% of their mean size, though those over 0.2 eV had the right sign in 93% of pairs. The only three in oxides (Ga₂O₃ and ZnO) were all about 0.4 eV too shallow (34 to 71% of their depth). HSE06's gaps of GaN and AlN are 8% too narrow, and the other hybrids' 5 to 16% too wide. Oxides' gaps may be further off.", "relaxation_energies": "Missed. 20 were too large by 0.17 eV on average (53% of the measured mean), as an offset and not a factor, and the other hybrids' were larger still. In GaN about 0.07 eV of that comes from how the measured ones are defined. Changes within a host were good to 28%, and those over 0.1 eV had the right sign in 96% of pairs. Ten phonon energies were 37% too low, largely as they leave out the ions beyond the cell.", "light": "Missed. All 16 energies were too low, by 0.45 eV on average (17%; DD-r²SCAN's missed by 12% and HISS's by 11%) and by up to 1.3 in ZnO, though changes over 0.2 eV within a host all had the right sign. Ten widths in GaN were within 11% on average, but their order was unreliable.", "cross_sections": "Missed badly. 30 of 44 got a value. The 16 that release under three times their relaxation energy were off by a median factor of 10, and by up to 10⁵. The other 14 were off by a median factor of about 6,000, and by up to 10¹⁰ or more, nearly all too low, as were all 7 at attractive centres.", "barriers": "Missed. The cross-sections' own had a value for only 11, which missed by 0.02 eV on average, or as much as their size. Of the 16 classical barriers on the curves, 8 were under 0.1 eV, and the rest were 0.12 to 2.3 eV. So a high barrier or a small cross-section here doesn't show that the real capture is slow."}, "known_error": "A random sample, of 69 levels of 25 defects, was repeated in HSE06 in a cell about twice as large, at one k-point. In gaps over 2 eV the levels moved by 0.3% of the gap on average, the relaxation energies by 1.5% of their mean and the barriers by 5% of theirs. In narrower gaps those were 1.3%, 7% and 27%, the last mostly in a few cases. Cross-sections typically moved under twofold, but at worst by over 10⁵ (in Ge). By the later, fuller set of those repeats, about one in nine distances between the minima, and one in seven Huang–Rhys factors, moved by 10% or more. Searching 26 crossings in all coordinates changed their barriers by about 20% of their mean, and lowered 5 by over 0.1 eV. In a small cell, VASP's HSE06 repeated 172 sums of the two relaxation energies to 0.3% of their mean in the wider gaps, and to 0.5% in the narrower. In one more it ended in another electronic state, and was 55% higher. A barrier that rests on an extended curve is rough. Searching 61 defects again, with three times the random moves, found a lower state at 7 of their 183 stable charges (4%).", "definitions": "Q is the mass-weighted distance along the straight line from the higher charge's minimum (x = 0) to the lower's (x = 1). A charge's relaxation energy is its energy at the other's structure above its own minimum. Its phonon energy is from the cell's curvature along Q about that minimum, and its Huang–Rhys factor counts the phonons in its relaxation. A barrier on the curves is the least classical energy at which the two states meet, with the carrier at its band's edge. Tunnelling or a crossing off the line can make a real activation energy far lower, and a repulsive centre's field adds to it. Marcus's is (released − λ)²/4λ, for the mean relaxation energy λ, where the two are within twofold. A capture is inverted if it releases more than the final charge's relaxation energy. Light's energies are vertical ones, between the level and that band's edge. They're given where they lie in the gap and both charges keep the carrier on the defect, and don't show that it glows. A width is at half height, for a Gaussian. It takes one vibration along the line for all those in the cell, and so is narrower than they would give wherever soft and stiff ones both take part. A cross-section is for direct capture by many phonons alone, into one final structure, and is the coefficient over √(3kT/m), with the density-of-states mass. It leaves out capture through excited or hydrogen-like states, other vibrations, Auger capture and light, so a real one can be far larger. The carrier is taken to be in its band, though many oxides trap holes by themselves. A host's atom between the sites, with an empty site beside it, has sometimes just swung aside by about 1 Å, with its bonds whole. A small v is a vacancy.", "notes_with_values_in_HSE06_unless_they_name_another_method": ["In this host HSE06 traps a hole with no defect, about 0.24 eV from its band's edge. So a defect binds one only by as much as its level is deeper than that.", "Some of these results are doubtful; see the notes after them."], "band_gap_eV": {"HSE06": 4.21, "DD-r²SCAN": 5.54, "HISS": 5.39, "r²SCAN": 3.02}, "level_above_valence_band_eV": {"HSE06": 4.09, "DD-r²SCAN": 4.79, "HISS": 4.81, "r²SCAN": 3.12}, "distance_between_the_minima_u½Å": {"HSE06": 4.13, "DD-r²SCAN": 4.21, "HISS": 4.13, "r²SCAN": 4.16}, "longest_move_of_an_atom_Å": {"HSE06": 0.33, "DD-r²SCAN": 0.34, "HISS": 0.33, "r²SCAN": 0.33}, "part_of_each_relaxation_energy_from_ions_beyond_the_cell_eV": 0.3, "states": [{"charge": 1, "net_spin_μB": 0, "structure_in_HSE06": "One Zr lies on a 6-fold site of Ga, with 5 O at 1.99 to 2.15 Å. A 3-fold site of O is empty, 2.00 Å from the Zr.", "relaxation_energy_eV": {"HSE06": 1.21, "DD-r²SCAN": 1.29, "HISS": 1.3, "r²SCAN": 1.14}, "phonon_energy_meV": {"HSE06": 20, "DD-r²SCAN": 21, "HISS": 21, "r²SCAN": 19}, "Huang_Rhys_factor": {"HSE06": 49.0, "DD-r²SCAN": 51.0, "HISS": 51.0, "r²SCAN": 47.0}}, {"charge": 0, "net_spin_μB": 1, "structure_in_HSE06": "One Zr lies on a 6-fold site of Ga, with 5 O at 2.07 to 2.24 Å. A 3-fold site of O is empty, 1.68 Å from the Zr.", "relaxation_is_a_rough_one_from_an_extended_curve_in": "HSE06, DD-r²SCAN, HISS and r²SCAN", "relaxation_energy_eV": {"HSE06": 1.37, "DD-r²SCAN": 1.45, "HISS": 1.46, "r²SCAN": 1.3}, "phonon_energy_meV": {"HSE06": 25, "DD-r²SCAN": 26, "HISS": 26, "r²SCAN": 25}, "Huang_Rhys_factor": {"HSE06": 46.0, "DD-r²SCAN": 48.0, "HISS": 48.0, "r²SCAN": 44.0}}], "electron_capture": {"reaction": "Zr_Ga–v_O(+1) + e⁻ → Zr_Ga–v_O(0)", "centre": "attractive", "energy_released_eV": {"HSE06": 0.12, "DD-r²SCAN": 0.75, "HISS": 0.58, "r²SCAN": -0.1}, "barrier_on_the_curves_eV": {"DD-r²SCAN": 0.08}, "Marcus's_barrier_eV": {"HSE06": 0.27, "DD-r²SCAN": 0.07, "HISS": 0.12, "r²SCAN": 0.36}, "absorbed_light_that_frees_the_carrier_eV": {"HSE06": 1.32, "DD-r²SCAN": 2.04, "HISS": 1.89, "r²SCAN": 1.04}, "doubts_on_the_cross_section": "The coupling along the line is very weak, as it is where symmetry forbids it, so other vibrations, or a band just past the edge, may carry the capture. An attractive centre often captures much faster through its hydrogen-like states.", "direct_multiphonon_cross_section_at_300_K_cm²": {"HSE06": 9.4e-23, "DD-r²SCAN": 2.4e-19, "HISS": 3.9e-20, "r²SCAN": 2.3e-24}, "its_range_among_the_hybrids_in_decades": 3.4, "in_HSE06": {"coupling_eV_per_u½Å": 0.0002, "coupling_taken_at": "Zr_Ga–v_O(0)", "Sommerfeld_factor_at_300_K": 7.7, "coefficient_at_300_K_cm³_per_s": 2.1e-15, "cross_section_cm²": {"150 K": "under 1e-24", "450 K": 1.1e-21}, "its_activation_energy_near_300_K_eV": 0.19}}, "hole_capture": {"reaction": "Zr_Ga–v_O(0) + h⁺ → Zr_Ga–v_O(+1)", "centre": "neutral", "energy_released_eV": {"HSE06": 4.09, "DD-r²SCAN": 4.79, "HISS": 4.81, "r²SCAN": 3.12}, "barrier_on_the_curves_eV": {"HSE06": "over 2.5", "DD-r²SCAN": "over 2.5", "HISS": "over 2.5"}, "Marcus's_barrier_eV": {"HSE06": 1.52, "DD-r²SCAN": 2.13, "HISS": 2.12, "r²SCAN": 0.74}, "emitted_light_eV": {"HSE06": 2.88, "DD-r²SCAN": 3.5, "HISS": 3.5, "r²SCAN": 1.98}, "its_width_at_0_K_eV": {"HSE06": 0.48, "DD-r²SCAN": 0.5, "HISS": 0.5, "r²SCAN": 0.47}, "doubts_on_the_cross_section": "In HSE06 the capture releases over three times its relaxation energy, where one vibration gives far too little, and other routes usually take over.", "direct_multiphonon_cross_section_at_300_K_cm²": {"HSE06": "under 1e-24", "DD-r²SCAN": "under 1e-24", "HISS": "under 1e-24", "r²SCAN": "under 1e-24"}, "in_HSE06": {"coupling_eV_per_u½Å": 0.013, "coupling_taken_at": "Zr_Ga–v_O(0)", "Sommerfeld_factor_at_300_K": 1.0}}, "agreement_between_methods": {"the_level_lies": {"in the gap's upper half": "HSE06, DD-r²SCAN and HISS", "outside the gap": "r²SCAN"}, "the_lower_barrier_on_the_curves_is": {"the electron's": "HSE06, DD-r²SCAN, HISS and r²SCAN"}, "the_electron's_capture_is": {"not inverted": "HSE06, DD-r²SCAN, HISS and r²SCAN"}, "the_hole's_capture_is": {"inverted": "HSE06, DD-r²SCAN, HISS and r²SCAN"}, "range_of_λ_among_the_hybrids_as_percent_of_its_mean": 7}, "atoms_in_HSE06": {"orbital_that_takes_the_carrier": "By Löwdin's projections at x = 0.5 and one k-point, which can make like atoms differ, it has 47% on Zr1 (mostly d), 12% on Ga2 (mostly s) and 12% on Ga1 (mostly s), and 2% on the half of the atoms that is furthest from the defect.", "bonds_and_near_distances_that_change_most_Å_from_+1_to_0": ["Ga2–Zr1 3.256 → 2.912", "Ga1–Zr1 3.254 → 2.913", "O3–Zr1 2.018 → 2.239", "O3–Ga4 2.189 → 2.085", "Ga1–Ga2 2.614 → 2.718", "O3–Ga3 2.185 → 2.087", "O1–Zr1 1.990 → 2.075", "O2–Zr1 1.992 → 2.075", "Ga3–O5 2.056 → 2.008"], "shortest_distances_between_a_vacancy's_neighbours_Å": ["Ga–Ga 2.61 → 2.72 (3.04 in the perfect crystal)", "Ga–Zr 3.25 → 2.91 (3.33 in the perfect crystal)", "Ga–Zr 3.26 → 2.91 (3.33 in the perfect crystal)"], "columns": "atom | place at x = 0, in Å from the defect's middle | move to x = 1, in Å | moments at x = 0 and 1, in μB | Bader charges likewise", "nearest_atoms": ["Zr1 | 0.99 0.00 0.14 | -0.33 0.00 0.01 | 0.00 0.44 | 2.64 2.35", "Ga1 | -1.94 -1.31 -0.42 | 0.08 -0.05 0.02 | 0.00 0.13 | 1.35 1.22", "Ga2 | -1.94 1.31 -0.42 | 0.09 0.05 0.02 | 0.00 0.13 | 1.35 1.22", "O1 | 1.22 1.58 -1.04 | 0.07 0.01 0.02 | 0.00 0.03 | -1.34 -1.35", "O2 | 1.22 -1.58 -1.04 | 0.07 -0.01 0.02 | 0.00 0.03 | -1.34 -1.35", "O3 | 2.89 0.00 0.83 | -0.10 0.00 0.05 | 0.00 0.00 | -1.34 -1.36", "O4 | 0.75 -1.53 1.63 | 0.00 -0.04 0.02 | 0.00 0.02 | -1.38 -1.37", "O5 | 0.75 1.53 1.63 | 0.00 0.04 0.02 | 0.00 0.02 | -1.38 -1.37", "Ga3 | 2.68 1.57 2.33 | -0.02 -0.04 -0.05 | 0.00 0.00 | 2.04 2.05", "Ga4 | 2.68 -1.57 2.34 | -0.02 0.04 -0.05 | 0.00 0.00 | 2.04 2.05", "Ga5 | 4.28 0.00 -0.47 | -0.14 0.00 0.05 | 0.00 0.00 | 1.97 1.97"]}, "curves_in_HSE06": {"columns": "x | Q in u½Å | the cell's energy in eV above its own minimum, of Zr_Ga–v_O(+1) | of Zr_Ga–v_O(0). Brackets mark a point that the curve leaves out, as one charge's electrons are changing their state there or before it, and a dash one that wasn't obtained.", "points": ["-1.54 | -6.36 | 2.648 | (3.169)", "-1.19 | -4.93 | 1.446 | (1.985)", "-0.83 | -3.41 | 0.632 | (1.188)", "-0.41 | -1.68 | 0.144 | (0.715)", "0.00 | 0.00 | 0.000 | (0.582)", "0.25 | 1.03 | 0.053 | (0.618)", "0.50 | 2.07 | 0.214 | 0.296", "0.75 | 3.10 | 0.494 | 0.078", "1.00 | 4.13 | 0.911 | 0.000", "1.34 | 5.53 | 1.728 | 0.163", "1.64 | 6.79 | 2.746 | 0.620", "1.95 | 8.05 | 4.068 | 1.417", "2.26 | 9.34 | 5.747 | 2.615"]}, "host_crystal": {"primitive_cell_Å": ["0.0000 3.0398 0.0000", "-1.3888 0.0000 5.6410", "6.1283 -1.5199 0.0022"], "supercell_matrix": [[-2, -2, -1], [-4, 1, 0], [1, -1, -2]], "nearest_image_Å": 12.6, "means_over_directions_in_r²SCAN": {"optical_permittivity": 3.78, "static_permittivity": 11.0, "mean_longitudinal_optical_phonon_meV": 80}, "masses_of_one_band_and_valley_in_HSE06": {"electron": {"density_of_states": 0.27, "harmonic_mean": 0.27}, "hole": {"density_of_states": 3.7, "harmonic_mean": 3.6}}}, "notes_on_the_results": {"notes_with_values_in_HSE06_unless_they_name_another_method": ["In the search for starts this pair at +1 and 0 lay above its separated parts at every Fermi level, so there it isn't bound, and would last only while they can't move.", "In r²SCAN the level lies outside the gap, so one of the two charges would give up its carrier to a band."]}, "run_times": ["HSE06 relaxation and search for lower electronic states in our DFT code, 3 runs (169 atoms): 21 to 28 s each on one H100.", "HSE06 in our DFT code: both charges' relaxations, the points of both curves, and the searches for lower electronic states (169 atoms): 234 s on one H100.", "HSE06 relaxation of the perfect supercell, and band edges in the primitive cell, in our DFT code (170 atoms): 19 s on one H200.", "HSE06 electron–phonon couplings with the band edges in our DFT code (169 atoms): 110 s on one H100.", "DD-r²SCAN in our DFT code: both charges' relaxations, the points of both curves, and the searches for lower electronic states (169 atoms): 273 s on one H100.", "DD-r²SCAN relaxation of the perfect supercell, and band edges in the primitive cell, in our DFT code (170 atoms): 17 s on one H200.", "HISS in our DFT code: both charges' relaxations, the points of both curves, and the searches for lower electronic states (169 atoms): 248 s on one H100.", "HISS relaxation of the perfect supercell, and band edges in the primitive cell, in our DFT code (170 atoms): 51 s on one H200.", "r²SCAN in our DFT code: both charges' relaxations, the points of both curves, and the searches for lower electronic states (169 atoms): 1,049 s on 32 vCPUs (AMD EPYC 9755).", "r²SCAN relaxation of the perfect supercell, and band edges in the primitive cell, in our DFT code (170 atoms): 20 s on 32 vCPUs (AMD EPYC)."]}